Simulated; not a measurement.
{"formula": "FeRhNbO6", "space_group": "P4_2nm", "property": "Bader charges", "method": {"name": "r²SCAN+U (U = 2.5 eV on Fe), with Bader's analysis of the density", "program": "our DFT code", "known_error": "In our tests on over 100 crystals, our DFT code's and VASP's mean charges of an element differed by 0.01 e in the median, and by about 0.3 e at most, in perchlorates, where our DFT code's match a calculation with all the electrons."}, "notes": ["A Bader charge is not an oxidation state: in a salt it's usually smaller, and in an alloy it also counts how the atoms share the space.", "Our own script averages the atoms' charges, and gives any maximum of the density on a bond between two like atoms of a non-metal or metalloid to those atoms.", "The remaining notes are on the crystal's structure and ground state.", "r²SCAN+U can choose the wrong magnetic order, or give one to a crystal that really has none."], "caution": "The crystal's structure or ground state is in some doubt; see the notes after the results.", "structure": {"cell": {"a": 4.637, "c": 9.157}, "sites": [["Fe", "2a", 0, 0, 0], ["Rh", "2a", 0, 0, 0.3327], ["Nb", "2a", 0, 0, 0.6627], ["O", "4c", 0.1971, 0.1971, 0.1688], ["O", "4c", 0.1974, 0.1974, 0.502], ["O", "4c", 0.201, 0.201, 0.8291]], "relaxed_in": "r²SCAN+U (U = 2.5 eV on Fe)", "starting_structure": "a calculated one from the Alexandria database"}, "values": {"mean_charges_e": {"Fe": 1.97, "Rh": 1.7, "Nb": 2.89, "O": -1.09}, "mean_basin_volumes_Å3": {"Fe": 7.6, "Rh": 10.8, "Nb": 8.9, "O": 11.9}}, "ground_state": {"method": "r²SCAN+U", "program": "our DFT code", "energy_above_hull_meV_per_atom": 88, "magnetic_order": "antiferromagnetic", "kind_of_order_is_decided_in_this_method": false}, "notes_on_the_results": {"notes": ["The remaining notes are on the crystal's structure and ground state.", "The magnetic order is undecided, since the lowest states are too close to rank with confidence.", "The crystal has moments on Rh, which has no U, and in our tests on such compounds so narrow a gap in r²SCAN+U was typically a seventh of HSE06's.", "The ground state leaves out spin–orbit coupling, which is strong on Rh, and can change or remove the moments, and with them the order and any gap."]}, "run_times": {"this_property": ["Our DFT code, r²SCAN+U single point with Bader charges (36 atoms, 256 k-points, spin-polarised): 99 s on 16 vCPUs (AMD EPYC)."]}}